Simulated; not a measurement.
{"formula": "K2PbSnSb2", "space_group": "P3m1", "property": "refractive index and optical absorption", "method": {"name": "r²SCAN+rVV10 by independent particles, moved to HSE06's gap, without excitons, local fields, phonons or spin–orbit coupling", "program": "dft", "known_error": "In our test on PbTe, whose gap spin–orbit coupling nearly closes, this method falsely made it a solar cell of 28% efficiency."}, "notes": ["If p, d or f levels of Pb and Sb form a band edge, spin–orbit coupling mixes them, which can brighten a weak or forbidden transition, though not one that parity forbids, and can shrink the spread between polarisations.", "Coordinates of k are in the reciprocal axes of the conventional cell.", "The remaining notes are on the crystal's structure and ground state.", "Without spin–orbit coupling, the gap in r²SCAN+rVV10 of a compound of Pb, Bi or Po can be far wider than the real one, as it is in PbTe and Bi₂Te₃."], "caution": "Some of these results are doubtful; see the notes after them.", "values": {"refractive_index_at_long_wavelengths": 4.66, "electronic_permittivity": 21.7, "refractive_index_at_589_nm": 3.96, "refractive_index_at_589_nm_by_polarisation": {"across c": 3.76, "along c": 4.38}, "birefringence_at_long_wavelengths": 0.146, "birefringence_at_589_nm": 0.614, "abbe_number": null, "onset_of_direct_absorption_at_1_per_μm_eV": 0.79, "onset_above_band_gap_eV": 0.65, "onset_of_direct_absorption_at_10_per_μm_eV": 0.92, "direct_absorption_at_589_nm_per_μm": 52, "efficiency_of_an_ideal_solar_cell_0.5_μm_thick_by_direct_absorption_percent": 0.3}, "structure": {"cell": {"a": 5.586, "c": 7.232}, "sites": [["K", "1a", 0, 0, 0], ["K", "1a", 0, 0, 0.4946], ["Pb", "1b", "1/3", "2/3", 0.7117], ["Sn", "1c", "2/3", "1/3", 0.2102], ["Sb", "1b", "1/3", "2/3", 0.2707], ["Sb", "1c", "2/3", "1/3", 0.7869]], "relaxed_in": "r²SCAN+rVV10", "starting_structure": "a calculated one from the Open Quantum Materials Database"}, "ground_state": {"method": "r²SCAN+rVV10", "program": "dft", "energy_above_hull_meV_per_atom": 93, "magnetic_order": "none"}, "notes_on_the_results": {"notes": ["Spin–orbit coupling takes much of HSE06's gap, so this spectrum, which lacks it, may be far from the real one.", "Every transition is moved up by 0.12 eV, which makes the least direct gap 0.79 eV, as in HSE06. The band gap in HSE06 is 0.14 eV, and without phonons nothing is absorbed between the two.", "The transition across r²SCAN+rVV10's least direct gap, at a point near k = (0.35, 0.31, 0.5), is weak: its Kane energy 2|p|²/m is 0.74 eV, as a mean over polarisations (1.1 across c and 0.02 along c). The first transition at that point whose mean Kane energy is 1 eV or more lies 0.38 eV higher.", "Some polarisation reaches 1 per μm at 0.79 eV, and at 0.87 eV all of them do, a spread of 0.08 eV. By axis, it is first reached at 0.79 eV across c and 0.87 eV along c.", "Up to 8 eV, the mean ε₂, smoothed by 0.1 eV, has peaks of 15 at 1.0 eV, 27 at 1.6 eV and 23 at 2.8 eV.", "Light of 589 nm lies above the direct gap, so the index there is the real part of a complex one, which we haven't tested and which can change fast with the wavelength. The mean index doesn't rise from 656 nm to 486, where it is 3.90 and 3.76, so it has no Abbe number.", "Sunlight (AM1.5G) offers 69.0 mA/cm² above the band gap of 0.14 eV, of which a film 500 nm thick on a mirror, with no reflection at its front, absorbs 54.9 by direct transitions. With only the radiative loss of a perfect absorber with that gap, a film's efficiency would be 0.3%.", "Spin–orbit coupling, which is left out, leaves little or no band gap, and may move the onsets too. A solar cell's efficiency could be far from this one.", "The onsets share the error of HSE06's gap. In our tests on 27 semiconductors to which it gave under 1 eV, HSE06 missed the measured gap by 0.2 eV on average.", "The remaining notes are on the crystal's structure and ground state.", "Spin–orbit coupling takes the ground state's density of states at the Fermi level from 0.00 to 0.13 per eV per atom."]}, "run_times": {"this_property": ["HSE06 single point with band energies, 4 runs (6 atoms, 100 k-points): from 25 s (bands at 8 k-points) to 1.7 min (bands at 21 k-points) on 16 vCPUs, summing to 4.0 min.", "r²SCAN+rVV10 single point with independent-particle optics (6 atoms, 240 k-points, 73 bands, k·p interpolation between the k-points): 42 s on 4 vCPUs (Intel Xeon).", "r²SCAN+rVV10 single point with independent-particle optics (6 atoms, 240 k-points, 1 k-point for the optics, 11 empty bands): 27 s on 4 vCPUs (Intel Xeon).", "Together these used 69 vCPU-minutes."]}}